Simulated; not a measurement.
{"formula": "CaBr2·2H2O", "space_group": "C2/m", "property": "orbital make-up of the electronic states", "method": {"name": "r²SCAN+rVV10, with Löwdin's projections of the states", "program": "our DFT code", "known_error": "In our tests on 61 crystals, our DFT code and VASP agreed within 0.05 eV on a centre and 1 point on a share nine times in ten, but another choice of orbitals often changes a share by 10 to 60% of itself, and typically moves a centre by 0.1 eV, or by 0.3 for an early metal's d and 0.7 for a metal's p."}, "notes": ["Our DFT code projects the states on free atoms' orbitals, made orthogonal by Löwdin's method, and our own script averages over energy, so counts and shares are approximate.", "A shell's centre is the mean energy of the middle 80% of its filled states, over all its element's atoms, and its marks are the means around their 10% and 90% points. Its count includes its share of the bonds, so a formally empty shell has one too.", "What a shell has below the lowest energy that is counted, as in the 2s bands of N, O and F, is left out, so its count can be short.", "Energies are from the valence-band top, and states are counted down to −12 eV. A shell may have gaps between its marks, so its centre is a mean and needn't be a level. Weight in a distant band can pull a mark far out, and the centre too.", "The shares of the highest filled and the lowest empty state are means over any states that are degenerate with them. Those within 0.3 eV can differ, since a flatter band nearby can outweigh that state.", "The empty d shell of Ca is projected on for the shares, and not for the counts.", "The d shell of Ca is wide enough to take in part of the neighbours' states, so its weight in the filled states can be too high.", "These states are calculated without spin–orbit coupling, which would split Br 4p.", "The remaining notes are on the crystal's structure and ground state.", "The gap in r²SCAN+rVV10 is typically 20 to 30% too narrow, by our tests."], "caution": "Some of these results are doubtful; see the notes after them.", "values": {"filled_shells": {"O 2p": {"electrons_per_atom": 5.1, "centre_eV": -4.03, "lower_mark_eV": -7.4, "upper_mark_eV": -1.4}, "H 1s": {"electrons_per_atom": 0.4, "centre_eV": -6.88, "lower_mark_eV": -7.4, "upper_mark_eV": -3.5}, "Br 4p": {"electrons_per_atom": 5.7, "centre_eV": -0.79, "lower_mark_eV": -1.6, "upper_mark_eV": -0.3}}, "shares_within_0.3_eV_of_the_valence_band_top_percent": {"Br 4p": 95, "O 2p": 3, "Ca 3d": 1, "the rest": 1}, "shares_within_0.3_eV_of_the_conduction_band_bottom_percent": {"H 1s": 24, "Br 4p": 2, "O 2p": 1, "Ca 3d": 1, "the rest": 72}, "shares_of_the_highest_filled_state_percent": {"Br 4p": 99, "O 2p": 1, "the rest": 1}, "shares_of_the_lowest_empty_state_percent": {"H 1s": 24, "O 2p": 1, "the rest": 75}}, "structure": {"cell": {"a": 7.867, "b": 9.093, "c": 4.161, "beta": 97.57}, "sites": [["Ca", "2a", 0, 0, 0], ["O", "4g", 0, 0.2535, 0], ["H", "8j", 0.0718, 0.3181, 0.1469], ["Br", "4i", 0.2573, 0, 0.5556]], "relaxed_in": "r²SCAN+rVV10", "starting_structure": "a calculated one, made by putting other elements into a structure from the Materials Project or the Crystallography Open Database and relaxing it with the learned potential PET-OMat"}, "ground_state": {"method": "r²SCAN+rVV10", "program": "our DFT code", "energy_above_hull_meV_per_atom": 11, "magnetic_order": "none"}, "notes_on_the_results": {"notes": ["The rest of the states lies in shells that aren't named, such as most elements' outer s, or in no orbital, as between the atoms. At the conduction-band bottom it is so large that the named shells are a poor description. Most metals' empty p shells aren't projected on, so their neighbours' counts and shares take in part of that weight."]}, "run_times": {"this_property": ["Our DFT code, r²SCAN+rVV10 single point with density of states, 2 runs (9 atoms, 150 k-points, 1,400-point k-mesh for the density of states): 16 s each on 16 vCPUs (AMD EPYC).", "Of these, the runs added for the analysis of the shells (methods run: r²SCAN+rVV10) used 4.3 vCPU-minutes.", "Of these, the runs added for the analysis of the band edges (methods run: r²SCAN+rVV10) used 4.3 vCPU-minutes.", "A calculation may also rest on runs that weren't added for it."]}}